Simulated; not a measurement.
{"material": "amorphous SiO₂/largely crystalline HfO₂ with an oxide layer of 75% Sn and 25% Tm", "family": "dipole layers between amorphous silica and largely crystalline hafnia", "design": {"dopant": "Sn", "codopant": "Tm", "share": 25}, "added_cations_1e14_per_cm2": {"Sn": 5.44, "Tm": 1.81}, "method": "Learned potentials made this structure. NEP89 quenched the two films, and PET-MAD relaxed them, and then, with every mass set to 25 u, melted the middle of the stack at 5000 K, held it at 3200 K for 4.5 ps, cooled it to 1400 K in 9 ps and then to 100 K, and relaxed it. r²SCAN in our DFT code at 500 eV (PAW, Γ point, dipole correction) then relaxed it for up to 12 steps, towards 0.12 eV/Å. Atoms tagged 0 stayed where the potentials put them, and those tagged 2 moved as one body. The undoped stacks' and crystalline oxides' values were calculated beforehand in our DFT code, with the same PAW files. A threshold shift is the vacuum step of a blank, which is the same stack with a layer of HfO₂, less this stack's. The learned potential is poor for open 4f shells, so it melted Lu in place of Tm, and only the DFT relaxation tells the two apart. There Tm is trivalent, with its 4f electrons held in the core, so their levels are left out of the gap.", "check_against_measurements": "This method missed its check: for six elements, differences between mean shifts were 0.32 V off, where 0.25 was allowed and predicting no change gives 0.44. That supports a large change's direction, and not its size. The other quantities are unchecked. No measured shift was compared for Sn. No measured shift was compared for Tm.", "limits": "There is no silicon channel, gate metal or fixed charge, and the layer was put at the interface by hand. The potentials have no explicit long-range electrostatics. PET-MAD's energies favour large dipoles more than r²SCAN's do, so it probably exaggerates differences between layers. The slab's free faces can set its gap. The melt's height is fixed by an assumed volume for each oxide, which the added thickness mostly repeats.", "note": "This is one small glass. Its step scatters from glass to glass by 0.6 to 1.2 V, depending on the layer, so only the mean of many is a prediction. A state's shares are as our DFT code divides it among the atoms, and another division would give other shares.", "caution": "Some of these results are doubtful; see the notes after them.", "zero_of_the_shifts": "The blank only adds HfO₂ to HfO₂, which should shift nothing, yet its vacuum step lies 0.26 ± 0.05 V from that of the stack with no layer, for an unknown cause. So the zero of these shifts is unsure by about that much, and those from the blank were mostly more negative than the measured ones. This layer's mean shift is negative from the blank and positive from the stack with no layer, so the calculation doesn't show which way it moves a threshold.", "threshold_shift_of_all_cells_V": {"mean": -0.07, "standard_error": 0.075, "cells": 117, "mean_from_the_stack_with_no_layer": 0.19}, "r2SCAN": {"vacuum_step_hafnia_less_silica_eV": -2.433, "slab_gap_eV": 3.033, "highest_filled_state_shares": {"O": 0.96, "Si": 0.03, "Hf": 0.0, "Sn": 0.01, "Tm": 0.0}, "lowest_empty_state_shares": {"O": 0.58, "Si": 0.02, "Hf": 0.04, "Sn": 0.35, "Tm": 0.01}, "threshold_shift_V": 1.063, "largest_force_left_eV_per_angstrom": 0.067, "dopants": {"Sn": {"effective_coordination_number": 4.73, "oxygen_bond_angstrom": 2.016, "share_of_its_oxygens_on_Si": 0.35, "share_of_its_oxygens_on_Hf": 0.39}, "Tm": {"effective_coordination_number": 5.24, "oxygen_bond_angstrom": 2.204, "share_of_its_oxygens_on_Si": 0.27, "share_of_its_oxygens_on_Hf": 0.45}}, "Si_O_Si_bridges": 42, "oxygens_on_one_Si": 12, "O_O_bonds": 0}, "structure_from_the_learned_potentials": {"cell_angstrom": [10.5, 10.5, 29.0], "elements": "O O Si O O O O Si Si O O Si O O O Si O O Si Si Si O O Si O O O Si O O Si Si O O O O O Si Si O O O Si Si O O Si O O Si O O O O O O O O O Si O Si Si O O O O Si Si O O Si Hf O O O Hf Hf O O O Hf O Hf O Hf Hf O O Hf Hf O O O O Hf O O O O Hf Hf O Hf Hf O O O O O O O O O Hf Hf Hf Hf O O O O O Hf O O Hf O O O O Hf O O O Hf Hf O O O Hf O O O O Sn O Sn Sn O O O O O O O O O Sn Tm O O Sn O Sn Tm O", "tags": "10001011101011000110110111110011001110110101000100010101111001010000100011221212111121222222212221121212211211221112122212211111111212221122122111111111111111111111111", "positions_angstrom": [[6.878, 3.565, 9.994], [0.514, 7.755, 7.848], [7.578, 5.099, 5.886], [5.448, 2.96, 7.241], [9.01, 2.21, 10.604], [6.96, 9.418, 5.669], [3.066, 8.962, 16.724], [9.503, 6.167, 11.048], [3.422, 0.116, 9.337], [1.35, 4.02, 5.302], [9.573, 10.157, 10.902], [0.034, 3.964, 6.286], [0.872, 1.34, 9.93], [1.208, 1.413, 12.564], [3.249, 5.728, 5.532], [6.077, 6.374, 8.14], [7.47, 6.648, 5.313], [9.711, 6.242, 9.439], [9.836, 0.972, 10.013], [3.808, 7.034, 6.296], [5.672, 4.591, 10.304], [8.339, 5.218, 11.608], [5.039, 7.69, 5.468], [7.44, 2.379, 10.915], [7.079, 6.804, 13.933], [7.292, 9.115, 10.173], [6.598, 1.038, 10.546], [2.676, 5.061, 13.671], [6.71, 7.757, 7.573], [0.316, 5.029, 7.478], [6.347, 10.293, 9.53], [1.846, 1.76, 11.143], [4.504, 6.445, 7.67], [2.979, 3.756, 7.373], [7.321, 2.711, 12.486], [3.038, 0.667, 10.834], [0.364, 5.474, 11.617], [4.164, 3.02, 8.198], [9.527, 8.452, 16.692], [8.13, 8.975, 16.019], [4.05, 3.232, 5.05], [1.801, 5.805, 9.507], [5.555, 2.891, 5.634], [0.707, 6.065, 15.522], [9.461, 0.794, 8.48], [3.743, 1.508, 8.606], [9.966, 0.881, 6.951], [4.805, 9.774, 9.533], [0.534, 10.145, 6.638], [2.902, 4.169, 5.782], [2.411, 9.718, 8.378], [6.057, 6.063, 9.706], [6.595, 4.036, 5.122], [5.44, 4.775, 11.887], [0.008, 2.388, 6.674], [7.854, 9.609, 12.825], [9.155, 7.677, 11.551], [1.992, 3.375, 10.869], [2.867, 5.414, 12.098], [0.559, 6.25, 8.489], [9.084, 4.483, 5.721], [8.433, 9.108, 11.364], [1.488, 8.949, 7.292], [4.411, 3.951, 9.509], [8.576, 0.774, 6.141], [6.12, 1.372, 5.459], [6.996, 5.216, 7.422], [7.029, 0.372, 6.395], [1.774, 4.99, 10.955], [2.605, 8.134, 6.406], [6.599, 0.377, 8.02], [6.583, 7.89, 5.949], [1.901, 2.321, 18.416], [3.02, 8.969, 20.122], [6.546, 5.604, 23.942], [1.627, 0.356, 22.136], [4.544, 3.699, 19.859], [2.738, 9.103, 22.418], [6.829, 3.857, 14.607], [9.404, 3.854, 21.938], [6.279, 0.206, 14.795], [1.884, 5.594, 18.697], [8.039, 0.39, 18.391], [9.599, 3.943, 19.782], [4.104, 2.106, 23.907], [9.824, 3.216, 16.502], [0.151, 0.352, 23.524], [4.157, 0.356, 21.942], [9.352, 2.105, 23.898], [2.741, 2.106, 22.427], [7.988, 5.603, 22.414], [9.351, 5.608, 23.894], [6.547, 9.099, 23.943], [3.028, 2.137, 20.298], [1.295, 2.104, 23.95], [5.402, 0.35, 23.527], [4.154, 3.853, 21.943], [0.268, 9.401, 19.815], [8.348, 2.24, 20.319], [6.873, 3.851, 22.136], [4.565, 7.292, 19.875], [5.401, 7.351, 23.521], [10.307, 7.39, 15.76], [5.402, 3.852, 23.528], [7.99, 2.103, 22.42], [0.305, 5.605, 20.115], [3.074, 5.549, 20.366], [1.624, 3.854, 22.137], [5.593, 5.478, 20.023], [5.57, 9.204, 20.006], [9.401, 7.352, 21.931], [6.874, 0.352, 22.133], [0.925, 7.373, 18.538], [6.151, 7.348, 18.42], [6.579, 1.788, 17.833], [0.149, 3.854, 23.526], [7.032, 9.105, 18.59], [2.738, 5.605, 22.421], [1.294, 5.606, 23.944], [9.406, 0.357, 21.936], [8.271, 5.676, 20.164], [4.152, 7.351, 21.937], [6.546, 2.1, 23.947], [4.211, 0.248, 19.816], [5.502, 1.781, 19.691], [0.58, 3.981, 18.21], [9.417, 0.46, 19.87], [5.061, 2.159, 16.379], [3.231, 3.864, 18.319], [1.17, 2.167, 16.529], [3.054, 0.687, 14.74], [0.149, 7.353, 23.518], [8.253, 9.044, 20.271], [1.621, 7.354, 22.126], [4.104, 9.101, 23.893], [7.988, 9.102, 22.413], [6.955, 5.463, 18.471], [8.805, 7.754, 18.07], [6.872, 7.353, 22.125], [1.296, 9.1, 23.943], [9.854, 7.458, 19.867], [9.353, 9.104, 23.888], [4.102, 5.606, 23.898], [8.617, 4.26, 18.025], [2.23, 3.585, 14.072], [1.443, 1.806, 14.473], [3.513, 6.873, 18.293], [1.736, 9.182, 18.26], [4.448, 10.352, 15.827], [9.906, 2.067, 14.71], [5.511, 10.433, 17.688], [7.974, 2.282, 16.447], [10.16, 4.834, 15.497], [4.062, 5.284, 14.589], [1.616, 6.215, 14.179], [1.909, 5.86, 16.6], [2.732, 0.472, 18.368], [5.638, 5.624, 16.732], [7.015, 5.063, 13.013], [3.901, 6.972, 16.216], [0.055, 9.629, 17.123], [6.056, 3.682, 18.355], [5.206, 4.014, 15.722], [0.243, 1.914, 19.49], [6.922, 8.726, 14.387], [7.765, 1.726, 14.306], [5.089, 8.474, 15.207]]}, "structure_after_r2SCAN": {"cell_angstrom": [10.5, 10.5, 29.0], "elements": "O O Si O O O O Si Si O O Si O O O Si O O Si Si Si O O Si O O O Si O O Si Si O O O O O Si Si O O O Si Si O O Si O O Si O O O O O O O O O Si O Si Si O O O O Si Si O O Si Hf O O O Hf Hf O O O Hf O Hf O Hf Hf O O Hf Hf O O O O Hf O O O O Hf Hf O Hf Hf O O O O O O O O O Hf Hf Hf Hf O O O O O Hf O O Hf O O O O Hf O O O Hf Hf O O O Hf O O O O Sn O Sn Sn O O O O O O O O O Sn Tm O O Sn O Sn Tm O", "tags": "10001011101011000110110111110011001110110101000100010101111001010000100011221212111121222222212221121212211211221112122212211111111212221122122111111111111111111111111", "positions_angstrom": [[6.873, 3.617, 9.974], [0.514, 7.755, 7.848], [7.578, 5.099, 5.886], [5.448, 2.96, 7.241], [8.969, 2.224, 10.6], [6.96, 9.418, 5.669], [3.008, 9.234, 16.629], [9.507, 6.209, 11.038], [3.412, 0.12, 9.337], [1.35, 4.02, 5.302], [9.622, 10.196, 10.897], [0.034, 3.964, 6.286], [0.852, 1.465, 9.913], [1.175, 1.498, 12.548], [3.249, 5.728, 5.532], [6.077, 6.374, 8.14], [7.47, 6.648, 5.313], [9.709, 6.257, 9.434], [9.835, 1.02, 10.003], [3.808, 7.034, 6.296], [5.65, 4.619, 10.284], [8.327, 5.292, 11.616], [5.039, 7.69, 5.468], [7.403, 2.42, 10.898], [6.919, 7.005, 13.83], [7.316, 9.169, 10.166], [6.547, 1.085, 10.535], [2.605, 5.274, 13.609], [6.71, 7.757, 7.573], [0.316, 5.029, 7.478], [6.338, 10.323, 9.53], [1.843, 1.818, 11.128], [4.504, 6.445, 7.67], [2.979, 3.756, 7.373], [7.265, 2.793, 12.454], [2.989, 0.676, 10.827], [0.351, 5.47, 11.597], [4.164, 3.02, 8.198], [9.442, 8.703, 16.576], [8.017, 9.192, 15.94], [4.05, 3.232, 5.05], [1.806, 5.828, 9.488], [5.555, 2.891, 5.634], [0.633, 6.336, 15.4], [9.461, 0.794, 8.48], [3.743, 1.508, 8.606], [9.966, 0.881, 6.951], [4.8, 9.791, 9.558], [0.534, 10.145, 6.638], [2.902, 4.169, 5.782], [2.411, 9.718, 8.378], [6.047, 6.092, 9.71], [6.595, 4.036, 5.122], [5.387, 4.824, 11.862], [0.008, 2.388, 6.674], [7.864, 9.695, 12.783], [9.187, 7.728, 11.541], [2.06, 3.428, 10.901], [2.85, 5.568, 12.042], [0.559, 6.25, 8.489], [9.084, 4.483, 5.721], [8.464, 9.162, 11.343], [1.488, 8.949, 7.292], [4.401, 3.958, 9.503], [8.576, 0.774, 6.141], [6.12, 1.372, 5.459], [6.996, 5.216, 7.422], [7.029, 0.372, 6.395], [1.776, 5.033, 10.931], [2.605, 8.134, 6.406], [6.599, 0.377, 8.02], [6.583, 7.89, 5.949], [1.85, 2.622, 18.328], [2.975, 9.272, 20.035], [6.508, 5.909, 23.844], [1.589, 0.661, 22.038], [4.491, 4.011, 19.754], [2.7, 9.408, 22.319], [6.769, 4.073, 14.553], [9.366, 4.159, 21.839], [6.21, 0.406, 14.719], [1.827, 5.895, 18.602], [7.976, 0.673, 18.31], [9.543, 4.252, 19.676], [4.066, 2.411, 23.808], [9.773, 3.503, 16.417], [0.114, 0.657, 23.425], [4.119, 0.661, 21.844], [9.315, 2.41, 23.799], [2.703, 2.41, 22.328], [7.95, 5.908, 22.316], [9.313, 5.913, 23.795], [6.51, 9.404, 23.844], [2.968, 2.447, 20.198], [1.257, 2.409, 23.852], [5.365, 0.655, 23.428], [4.117, 4.158, 21.844], [0.213, 9.73, 19.673], [8.284, 2.553, 20.213], [6.836, 4.156, 22.037], [4.51, 7.598, 19.77], [5.364, 7.656, 23.422], [10.2, 7.64, 15.629], [5.364, 4.157, 23.429], [7.952, 2.408, 22.321], [0.256, 5.902, 20.02], [3.027, 5.841, 20.269], [1.587, 4.159, 22.038], [5.544, 5.784, 19.928], [5.528, 9.509, 19.918], [9.364, 7.657, 21.832], [6.836, 0.657, 22.034], [0.893, 7.687, 18.477], [6.087, 7.648, 18.319], [6.52, 2.076, 17.772], [0.112, 4.158, 23.427], [6.977, 9.392, 18.492], [2.7, 5.91, 22.322], [1.256, 5.911, 23.846], [9.368, 0.662, 21.837], [8.223, 5.98, 20.078], [4.114, 7.656, 21.838], [6.509, 2.405, 23.848], [4.154, 0.534, 19.717], [5.43, 2.079, 19.606], [0.531, 4.273, 18.121], [9.355, 0.765, 19.776], [5.024, 2.423, 16.32], [3.188, 4.165, 18.205], [1.103, 2.43, 16.46], [3.02, 1.001, 14.718], [0.111, 7.658, 23.419], [8.213, 9.333, 20.176], [1.583, 7.659, 22.027], [4.066, 9.406, 23.794], [7.95, 9.407, 22.314], [6.896, 5.771, 18.379], [8.764, 8.024, 17.979], [6.834, 7.658, 22.026], [1.258, 9.405, 23.844], [9.806, 7.757, 19.772], [9.316, 9.409, 23.789], [4.065, 5.911, 23.799], [8.576, 4.597, 17.922], [2.084, 3.835, 14.034], [1.367, 2.036, 14.416], [3.468, 7.144, 18.193], [1.654, 9.498, 18.115], [4.398, 10.597, 15.736], [9.845, 2.318, 14.665], [5.449, 10.706, 17.602], [7.928, 2.566, 16.411], [10.107, 5.09, 15.365], [3.978, 5.482, 14.542], [1.58, 6.48, 14.083], [1.802, 6.168, 16.516], [2.661, 0.766, 18.269], [5.592, 5.905, 16.638], [6.944, 5.253, 12.952], [3.819, 7.216, 16.105], [-0.024, 9.886, 16.965], [6.015, 3.981, 18.27], [5.159, 4.271, 15.674], [0.172, 2.216, 19.384], [6.826, 8.922, 14.298], [7.706, 1.928, 14.292], [4.988, 8.714, 15.089]]}, "notes_on_the_results": {"known_limit": "Where our DFT code holds a lanthanide's 4f shell in the core, it uses pslibrary's PAW files with an added f projector. That projector was set by agreement with VASP, so a repeat in VASP isn't wholly independent. "}, "run_times": ["melt and quench of 2 cells with the learned potential PET-MAD, 64 runs (167 atoms): 2,134 to 5,450 s each on 4 vCPUs (AMD EPYC, Intel Xeon).", "r²SCAN relaxation in our DFT code, 127 runs (167 atoms): 148 to 1,973 s each on 16 vCPUs (AMD EPYC, Intel Xeon).", "HSE06 single point in our DFT code, 4 runs (167 atoms): 492 to 807 s each on 16 vCPUs (AMD EPYC)."]}